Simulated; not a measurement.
{"formula": "Sc3Pt2Zn9", "space_group": "Immm", "property": "electric field gradients and quadrupole couplings", "method": {"name": "r²SCAN", "program": "dft", "known_error": "These runs use's own PAW data, which differ from the ground state's."}, "notes": ["The gradients are for atoms at rest. Vzz is the tensor's principal value of largest size. A coupling is the size of eQVzz/h, for the isotope's tabulated quadrupole moment Q (Stone, IAEA, INDC(NDS)-0833, 2021). A site's number counts its element's sites in the structure's order.", "Spin–orbit coupling is left out, which can move the gradients at and beside Pt. In our tests it moved some heavy elements' by next to nothing, and Bi's in Bi₂Se₃ by over half.", "We haven't compared a gradient at Pt with measurement, so the known error doesn't cover it."], "caution": "Some of these results are doubtful; see the notes after them.", "structure": {"cell": {"a": 4.166, "b": 8.547, "c": 12.597}, "sites": [["Sc", "2a", 0, 0, 0], ["Sc", "4i", 0, 0, 0.3086], ["Pt", "4h", 0, 0.196, 0.5], ["Zn", "2d", 0.5, 0, 0.5], ["Zn", "8l", 0, 0.2775, 0.1309], ["Zn", "8l", 0, 0.3596, 0.3268]], "relaxed_in": "r²SCAN", "starting_structure": "a calculated one from the Alexandria database"}, "values": {"sites": {"Sc1": {"Vzz_1e21_V_per_m2": 2.51, "asymmetry": 0.37, "isotope": "45Sc", "quadrupole_coupling_size_MHz": 13.3, "highest_NQR_line_MHz": 2.82}, "Sc2": {"Vzz_1e21_V_per_m2": -1.67, "asymmetry": 0.25, "isotope": "45Sc", "quadrupole_coupling_size_MHz": 8.87, "highest_NQR_line_MHz": 1.89}, "Pt": {"Vzz_1e21_V_per_m2": -16.2, "asymmetry": 0.83, "Vzz_axis": "along c"}, "Zn1": {"Vzz_1e21_V_per_m2": -3.84, "asymmetry": 0.68, "isotope": "67Zn", "quadrupole_coupling_size_MHz": 11.3, "highest_NQR_line_MHz": 3.16}, "Zn2": {"Vzz_1e21_V_per_m2": 4.43, "asymmetry": 1.0, "isotope": "67Zn", "quadrupole_coupling_size_MHz": 13.1, "highest_NQR_line_MHz": 3.45}, "Zn3": {"Vzz_1e21_V_per_m2": -4.61, "asymmetry": 0.4, "isotope": "67Zn", "quadrupole_coupling_size_MHz": 13.6, "highest_NQR_line_MHz": 3.96}}}, "ground_state": {"method": "r²SCAN", "program": "dft", "energy_above_hull_meV_per_atom": 58, "magnetic_order": "none"}, "notes_on_the_results": {"notes": ["By Löwdin's projections in the DFT code, Pt's d orbitals hold 9.25 electrons, and dxy + dx²−y² − (dxz + dyz)/2 − dz² is +0.03, with z along the axis of Vzz. These counts move charge from anions to cations, so they compare only between sites with like neighbours, and to about 0.03 electron. A positive imbalance makes Vzz more positive, but uneven p orbitals, which aren't counted, often outweigh it.", "The gradient at Pt is what is left of large parts that cancel.", "At Sc1, Sc2, Zn1, Zn2 and Zn3, a coarser mesh of k-points may change the gradient by up to a quarter, or by 0.04 × 10²¹ V/m² where it is small.", "Where the asymmetry is near 1, Vzz's sign and axis say little."]}, "run_times": {"this_property": ["r²SCAN single point with electric field gradients (14 atoms, 864 k-points): 1.9 min on 4 vCPUs (Intel Xeon).", "r²SCAN single point with electric field gradients on a coarser k-mesh as a check (14 atoms, 400 k-points): 28 s on 4 vCPUs (Intel Xeon).", "r²SCAN single point (14 atoms, 400 k-points): 26 s on 16 vCPUs (Intel Xeon).", "Together these used 16 vCPU-minutes."]}}